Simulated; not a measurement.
{"formula": "Mn4ZnSnC2", "space_group": "P-6m2", "property": "magnetic moments under pressure", "method": {"name": "r²SCAN, from cells of slightly less and more volume with the shape and atoms relaxed, at 0 K", "program": "dft", "known_error": "In our tests of r²SCAN on three strongly magnetic metals, the net moment's fall with pressure was within 12% of the measured one in two of them, but three times too small in YFe₂, and in 29 crystals whose d ln m/d ln V was 1 or more, another meta-GGA found no magnetic order in half, and typically differed by a factor of two in the rest."}, "notes": ["r²SCAN can give V, Cr or Mn moments that are too large, or that the real metal lacks, and may then make it far too soft. In one test, on ten metals in which a third or more of the atoms were of those elements and had at least 1 μB, three bulk moduli were 24 to 43% below the measured ones, and the rest within 18%.", "The values leave out spin–orbit coupling.", "The remaining notes are on the crystal's structure and ground state.", "r²SCAN puts grey tin, the reference for Sn, about 0.1 eV per atom too far below white tin, the metal (against the real difference in Mehl et al., arXiv:2010.07168). So a metal's formation energy can be about 0.1 eV too high for each Sn atom, as our fit to measured intermetallics also finds, with a wide scatter. That changes its energy above the hull only where elemental Sn is a competing phase.", "r²SCAN can give a metal moments that are too large, or that the real one lacks, and can choose the wrong order."], "values": {"log_moment_slope_with_log_volume": 0.92, "hydrostatic_bulk_modulus_GPa": 107}, "structure": {"cell": {"a": 2.983, "c": 12.966}, "sites": [["Mn", "2g", 0, 0, 0.32], ["Mn", "2h", "1/3", "2/3", 0.1611], ["Zn", "1a", 0, 0, 0], ["Sn", "1d", "1/3", "2/3", 0.5], ["C", "2i", "2/3", "1/3", 0.2387]], "relaxed_in": "r²SCAN", "starting_structure": "a calculated one from the Open Quantum Materials Database"}, "ground_state": {"method": "r²SCAN", "program": "dft", "energy_above_hull_meV_per_atom": 102, "magnetic_order": "antiferromagnetic"}, "notes_on_the_results": {"notes": ["With 2% less and more volume (steps of 0.02 in ln V), and the shape and atoms relaxed, in the same magnetic order, the pressure changes by +2.27 and −2.01 GPa, which is a bulk modulus of 107 GPa. Each 1% of volume changes a by 0.31% and c by 0.39%.", "The integral of the spin density's size, which is 1.60 μB per atom, changes by −1.83% when squeezed and by +1.87% when stretched, so d ln m/d ln V is 0.92."]}, "run_times": {"this_property": ["r²SCAN relaxation in a fixed cell, 5 runs (16 atoms, 578 k-points, spin-polarised): from 33 s (2 steps) to 66 s (3 steps) on 16 vCPUs (Intel Xeon), summing to 4.0 min."]}}